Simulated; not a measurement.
{"formula": "Ba2CrS3", "space_group": "Pnma", "property": "band gap", "method": {"name": "HSE06, without phonons or spin–orbit coupling", "program": "dft", "known_error": "In our tests on 44 magnetic insulators of 3d metals, HSE06 missed the measured gap, mostly an edge of absorption, by 0.7 eV on average, and was usually too wide."}, "notes": ["HSE06's band edges were sought on its k-mesh, at points where the ground state's bands lie at or near their edges, and where its own levels pointed to a narrower gap. So a place that symmetry doesn't fix is usually taken from those bands, and is only rough.", "HSE06 can open a false gap in a magnetic chalcogenide, pnictide or intermetallic compound of V, Cr, Fe, Co or Ni that is really a metal, or make a real gap far too wide: in one of our tests three times the measured one.", "Coordinates of k are in the reciprocal axes of the conventional cell.", "The remaining notes are on the crystal's structure and ground state.", "Without a U, r²SCAN+rVV10 can turn an insulating sulfide or selenide with moments into a metal, as r²SCAN did GaV₄S₈ in our tests, though most such metals had no gap in HSE06 either.", "r²SCAN+rVV10 can give a metal moments that are too large, or that the real one lacks, and can choose the wrong order.", "r²SCAN puts the magnetic metals Cr, Fe and Co too low in energy beside many of their compounds, so this crystal's energy above the hull may be too high."], "caution": "The crystal's structure or ground state is in some doubt; see the notes after the results.", "structure": {"cell": {"a": 8.643, "b": 4.4, "c": 16.87}, "sites": [["Ba", "4c", 0.0923, 0.25, 0.2108], ["Ba", "4c", 0.2408, 0.25, 0.955], ["Cr", "4c", 0.121, 0.25, 0.6318], ["S", "4c", 0.1713, 0.25, 0.7708], ["S", "4c", 0.3681, 0.25, 0.5688], ["S", "4c", 0.4798, 0.25, 0.1051]], "relaxed_in": "r²SCAN+rVV10", "starting_structure": "a guess, made by putting other elements into another crystal's structure, and relaxing or resizing it with learned potentials"}, "values": {"band_gap_eV": 1.06, "gap_type": "indirect", "valence_top_at": "zone-boundary point k = (0.5, 0, 0)", "conduction_bottom_at": "near k = (0, 0.44, 0.33)", "least_direct_gap_eV": 1.66, "least_direct_gap_at": "near k = (0.5, 0.3, 0.5)"}, "ground_state": {"method": "r²SCAN+rVV10", "program": "dft", "energy_above_hull_meV_per_atom": 60, "band_gap_eV": 0.0, "magnetic_order": "antiferromagnetic", "kind_of_order_is_decided_in_this_method": false}, "notes_on_the_results": {"notes": ["The structure was relaxed as a metal's, since r²SCAN+rVV10 leaves it no gap.", "The remaining notes are on the crystal's structure and ground state.", "The magnetic order is undecided, since the lowest states are too close to rank with confidence."]}, "run_times": {"this_property": ["HSE06 single point with band energies (24 atoms, 30 k-points, bands at 9 k-points, spin-polarised): 1.7 min on 32 vCPUs (AMD EPYC)."]}}